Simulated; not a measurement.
{"formula": "Rb3U2PuO9", "space_group": "P-3m1", "property": "relaxed structure and formation energy", "method": {"name": "r²SCAN", "program": "dft", "known_error": "On compounds of Pa to Cm in our tests, with or without rVV10, it missed over 50 measured formation enthalpies by 0.07 to 0.08 eV per atom and 147 volumes by 2.2% on average."}, "notes": ["A learned potential took the relaxation's first steps, and DFT finished it. No distortion of lower symmetry was looked for, except any that an order of spins or orbitals brings, so the crystal may be unstable against one.", "The values with spin–orbit coupling rest on a further run, with no atom moved and the spins started along c. All the others leave it out. With Pa to Cm we haven't tested the coupling's effect on the formation energy against measurement, and it can differ much between functionals and between programs.", "The hull is built from a list of measured and predicted phases of these elements, in the same method. Most of those were relaxed by a learned potential and then loosely by DFT, which in a few left the potential's cell as it was.", "In our tests the cohesive energies of Th to Cm missed by up to 1 eV per atom.", "The density takes Pu's mass number as 244.", "The states at the Fermi level are averaged over about 0.1 eV.", "A label such as Rb1 counts that element's sites, in the structure's order.", "The formation energy is relative to bcc Rb, α-U, distorted δ-Pu (not its usual form, antiferromagnetic in r²SCAN, unlike the real metal) and O₂ molecules.", "Our list of phases has no other structure of this formula, so none was compared.", "A partly filled 5f shell has several states in r²SCAN, and a calculation can end in one that is up to 0.1 eV per atom above the lowest, with another gap and another ranking of the magnetic orders.", "The moments on uranium and plutonium are the spins alone, without the orbital moment, which opposes the spin and is usually as large or larger. The real moments on uranium and plutonium, and their order, may be quite different, or they may vanish.", "Uranium and plutonium have no stable isotopes, so this crystal is radioactive.", "r²SCAN can give a metal moments that are too large, or that the real one lacks, and can choose the wrong order."], "caution": "Some of these results are doubtful; see the notes after them.", "structure": {"cell": {"a": 6.13, "c": 7.495}, "sites": [["Rb", "1a", 0, 0, 0], ["Rb", "2d", "1/3", "2/3", 0.3352], ["U", "2d", "1/3", "2/3", 0.833], ["Pu", "1b", 0, 0, 0.5], ["O", "3e", 0.5, 0, 0], ["O", "6i", 0.1722, 0.8278, 0.6729]], "relaxed_in": "r²SCAN", "before_relaxation": {"source": "a calculated one from the Alexandria database", "space_group": "P-3m1", "cell": {"a": 6.16, "c": 7.544}, "sites": [["Rb", "1a", 0, 0, 0], ["Rb", "2d", "1/3", "2/3", 0.3349], ["U", "2d", "1/3", "2/3", 0.8324], ["Pu", "1b", 0, 0, 0.5], ["O", "3e", 0.5, 0, 0], ["O", "6i", 0.1715, 0.8285, 0.673]]}}, "values": {"formation_energy_eV_per_atom": -3.057, "energy_above_hull_meV_per_atom": 46, "cohesive_energy_eV_per_atom": 5.86, "band_gap_eV": 0.0, "states_at_fermi_level_per_eV_per_atom": 0.74, "unenhanced_sommerfeld_coefficient_mJ_per_K2_per_mol_of_atoms": 1.76, "density_g_per_cm3": 7.63, "volume_Å3_per_atom": 16.26, "magnetic_order": "antiferromagnetic", "kind_of_order_is_decided_in_this_method": false, "net_moment_μB_per_formula_unit": 0.0, "formation_energy_with_spin_orbit_eV_per_atom": -3.097, "band_gap_with_spin_orbit_eV": 0.0, "states_at_fermi_level_with_spin_orbit_per_eV_per_atom": 0.74, "dimensions_of_bonding": 3, "is_polar": false, "nearest_neighbours_Å": {"U–O": 2.09, "Pu–O": 2.24, "Rb–O": 3.06}, "neighbours": {"Rb1": "12 O (6 at 3.06 and 6 at 3.07 Å) [RbO₁₂ cuboctahedron]", "Rb2": "12 O (3 at 3.06 and 9 at 3.07 Å) [RbO₁₂ cuboctahedron]", "U": "6 O (3 at 2.09 and 3 at 2.17 Å) [UO₆ octahedron]", "Pu": "6 O at 2.24 Å [PuO₆ octahedron]", "O1": "2 U at 2.17 Å (180° apart) and 4 Rb at 3.07 Å", "O2": "1 U at 2.09 Å, 1 Pu at 2.24 Å and 4 Rb (2 at 3.06 and 2 at 3.07 Å)"}, "shortest_distances_of_other_pairs_Å": {"Rb–U": 3.73, "Rb–Pu": 3.75}, "lowest_mixture_of_other_formulas": [{"formula": "Rb2UO4", "space_group": "I4/mmm", "share_of_atoms": 0.467, "formation_energy_eV_per_atom": -2.842, "structure_is_from": "the Materials Project"}, {"formula": "RbUO3", "space_group": "Pm-3m", "share_of_atoms": 0.333, "formation_energy_eV_per_atom": -3.181, "structure_is_from": "the Materials Project"}, {"formula": "PuO2", "space_group": "Fm-3m", "share_of_atoms": 0.2, "formation_energy_eV_per_atom": -3.581, "structure_is_from": "the Materials Project"}], "energy_above_that_mixture_meV_per_atom": 46}, "notes_on_the_results": {"notes": ["Through its 6 O, U shares corners with 3 U (U–O–U 180°) and 3 Pu. Through its 6 O, Pu shares corners with 6 U. That count leaves out Rb.", "The magnetic order is undecided, since the lowest states are too close to rank with confidence.", "The starting structure's symmetry leaves electrons in a partly filled degenerate level, so strains that split it were tried too, and led to this state.", "Spin–orbit coupling, which the search of orders leaves out, splits an f shell's levels by itself, so the real crystal may gain nothing by distorting.", "A distortion to a lower symmetry strains the crystal by up to 0.3% and shifts atoms by up to 0.02 Å, which is averaged out in the structure that is given.", "Any gap is under 0.05 eV. Its Fermi level lies less than 0.1 eV above a gap of about 0.7 eV, with 2 electrons between them for every 30 atoms, and less than 0.1 eV below a gap of about 0.5 eV, with 2 holes between them for every 30 atoms. r²SCAN puts the filled 5f levels of uranium and plutonium too high and the empty ones too low, which can close a gap. Such salts are usually insulators, so the real crystal may well have a gap."]}, "run_times": {"relaxation_and_ground_state": ["The learned potential PET-OMat, first guess at the structure, which DFT may not use (15 atoms): 9 s on 4 vCPUs (Intel Xeon).", "r²SCAN single point, 4 runs (15 atoms, spin-polarised): from 46 s (36 k-points) to 83 s (144 k-points, light settings) on 4 vCPUs (Intel Xeon), summing to 4.0 min.", "r²SCAN single point, 23 runs (spin-polarised): from 16 s (30 atoms, 72 k-points, light settings) to 4.5 min (30 atoms, 180 k-points) on 16 vCPUs, summing to 28 min.", "r²SCAN relaxation, 6 runs (spin-polarised): from 62 s (15 atoms, 144 k-points, 5 steps) to 7.1 min (30 atoms, 72 k-points, 7 steps) on 16 vCPUs, summing to 23 min.", "r²SCAN single point with band energies (30 atoms, 192 k-points, bands at 164 k-points, spin-polarised): 4.0 min on 16 vCPUs (Intel Xeon).", "r²SCAN single point with density of states (30 atoms, 50 k-points, 400-point k-mesh for the density of states, spin-polarised): 1.9 min on 16 vCPUs (Intel Xeon).", "r²SCAN+SOC single point with density of states (30 atoms, 50 k-points, 400-point k-mesh for the density of states): 17 min on 16 vCPUs (AMD EPYC).", "Together these used 20 vCPU-hours."]}}